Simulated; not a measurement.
{"formula": "MgSiO3", "space_group": "Pbcn", "property": "relaxed structure and formation energy", "method": {"name": "r²SCAN", "program": "dft", "known_error": "On oxides and halides in our tests, it missed measured formation enthalpies by 0.07 eV per atom and volumes by 1% on average. Its competing phases and elements may have used any of our builds. Put on one zero, their energies agreed within 0.13 meV per atom in nine of ten, but about one magnetic run in fifty ended in another state."}, "notes": ["The hull is built from a list of measured and predicted phases of these elements, in the same method. Most of those were relaxed by a learned potential and then loosely by DFT, which in a few left the potential's cell as it was.", "A label such as Mg1 counts that element's sites, in the structure's order.", "The formation energy is relative to hcp Mg, diamond Si and O₂ molecules.", "A real form can lie above another if it is made at high pressure or temperature. DFT can also misrank two forms, as r²SCAN puts rutile above anatase, and hcp Co above bcc.", "The gap in r²SCAN is typically 20 to 30% too narrow, by our tests."], "caution": "Some of these results are doubtful; see the notes after them.", "values": {"formation_energy_eV_per_atom": -3.063, "energy_above_hull_meV_per_atom": 6, "cohesive_energy_eV_per_atom": 6.04, "band_gap_eV": 5.55, "gap_is_direct": true, "least_direct_gap_eV": 5.55, "density_g_per_cm3": 3.1, "volume_Å3_per_atom": 10.75, "magnetic_order": "none", "dimensions_of_bonding": 3, "is_polar": false, "nearest_neighbours_Å": {"Si–O": 1.59, "Mg–O": 2.01}, "neighbours": {"Mg1": "6 O (2 at 2.01, 2 at 2.06 and 2 at 2.19 Å) [MgO₆ octahedron, angles 81 to 96°]", "Mg2": "6 O (4 at 2.05 and 2 at 2.33 Å)", "Si": "4 O at 1.59 to 1.67 Å [SiO₄ tetrahedron, angles 99 to 119°]", "O1": "1 Si at 1.61 Å and 3 Mg (1 at 2.05, 1 at 2.06 and 1 at 2.19 Å)", "O2": "1 Si at 1.59 Å and 2 Mg at 2.01 and 2.05 Å", "O3": "2 Si at 1.65 and 1.67 Å (138° apart) and 1 Mg at 2.33 Å"}, "shortest_distances_of_other_pairs_Å": {"Mg–Si": 2.86, "Mg–Mg": 3.03, "Si–Si": 3.1}, "lowest_mixture_of_other_formulas": [{"formula": "Mg2SiO4", "space_group": "Pnma", "share_of_atoms": 0.7, "formation_energy_eV_per_atom": -3.079, "structure_is_from": "the Materials Project"}, {"formula": "SiO2", "space_group": "P3_221", "share_of_atoms": 0.3, "formation_energy_eV_per_atom": -3.021, "structure_is_from": "the Materials Project"}], "energy_above_that_mixture_meV_per_atom": -1}, "measured": ["Measured at 298 K: a = 9.257 Å, b = 8.739 Å and c = 5.319 Å (Kanzaki and Xue, Journal of Mineralogical and Petrological Sciences 112, 359, 2017; COD 1548549). The relaxed volume is 0.1% smaller. In the measured cell, the relaxed fractional coordinates put every atom within 0.06 Å of its measured place.", "Measured on MgSiO3 (enstatite, Pbca): band gap 8.8 eV (300 K, normal-incidence specular reflectance).", "Measured: density 3.1 g/cm³ (protoenstatite, 293 K).", "Measured: formation enthalpy -3086.2 kJ/mol for Mg2Si2O6 (protoenstatite, 298 K).", "Measured: formation enthalpy -3087.9 kJ/mol for Mg2Si2O6, or -3.2004 eV/atom (protoenstatite, 298 K).", "Measured: formation enthalpy -1544 kJ/mol (Pbcn, 298 K).", "Measured: volume 10.75 Å³/atom (diffraction).", "Measured: volume 11.19 Å³/atom (diffraction)."], "structure": {"cell": {"a": 9.263, "b": 8.725, "c": 5.318}, "sites": [["Mg", "4c", 0, 0.0962, 0.25], ["Mg", "4c", 0, 0.7371, 0.25], ["Si", "8d", 0.2078, 0.4088, 0.0663], ["O", "8d", 0.1181, 0.0939, 0.5783], ["O", "8d", 0.123, 0.2502, 0.0696], ["O", "8d", 0.1505, 0.4753, 0.79]], "relaxed_in": "r²SCAN", "before_relaxation": {"source": "a calculated one from the Materials Project", "space_group": "Pna2_1", "cell": {"a": 5.385, "b": 8.833, "c": 9.393}, "sites": [["Mg", "4a", 0.2358, 0.1511, 0], ["Mg", "4a", 0.2383, 0.513, 0.004], ["Si", "4a", 0.0681, 0.3404, 0.7113], ["Si", "4a", 0.0707, 0.8422, 0.7927], ["O", "4a", 0.0466, 0.0005, 0.8766], ["O", "4a", 0.068, 0.345, 0.8849], ["O", "4a", 0.0828, 0.4961, 0.6231], ["O", "4a", 0.0867, 0.8451, 0.6191], ["O", "4a", 0.1861, 0.2448, 0.3505], ["O", "4a", 0.2133, 0.7198, 0.1557]]}}, "notes_on_the_results": {"notes": ["DFT reaches this structure both by itself and after a learned potential has taken the relaxation's first steps. No distortion of lower symmetry was looked for, except any that an order of spins or orbitals brings, so the crystal may be unstable against one.", "The crystal's relaxation began in space group Pna2_1 with 40 atoms in the primitive cell, and ended within 0.03 Å of the higher symmetry of space group Pbcn.", "Through its 6 O, Mg1 shares edges with 5 Mg, and corners with 6 Si. Through its 6 O, Mg2 shares edges with 3 Mg and 2 Si, and corners with 4 Si. Through its 4 O, Si shares an edge with 1 Mg, and corners with 5 Mg and 2 Si (Si–O–Si 138°).", "The crystal lies 6 meV per atom above another structure of this formula, a measured one (COD 1548551) in space group P2_1/c. That structure has a formation energy of −3.069 eV per atom and 10.4 Å³ per atom, and is listed with 40 atoms in its primitive cell. On its own mesh of k-points, that structure's gap is 5.7 eV in r²SCAN.", "The relaxed crystal is itself among the listed phases, one from the Materials Project, and the Materials Project or the COD lists a sample in its space group.", "No moments survive from a start with parallel spins.", "The band gap is direct, at Γ."]}, "run_times": {"relaxation_and_ground_state": ["The learned potential PET-MAD, first guess at the structure, which DFT may not use (40 atoms): 23 s on 4 vCPUs (AMD EPYC).", "r²SCAN single point, 2 runs (40 atoms, 24 k-points, spin-polarised): 16 s each on 16 vCPUs.", "r²SCAN relaxation, 4 runs (40 atoms): from 13 s (16 k-points, 5 steps) to 19 s (24 k-points, 5 steps) on 16 vCPUs (AMD EPYC), summing to 68 s.", "r²SCAN single point with band energies (40 atoms, 24 k-points, bands at 35 k-points): 21 s on 16 vCPUs (AMD EPYC).", "r²SCAN single point with band energies (40 atoms, 24 k-points, bands at 4 k-points): 26 s on 4 vCPUs (AMD EPYC).", "Together these used 36 vCPU-minutes."]}}